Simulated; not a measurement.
{"fragment": "TaCl", "formula": "TaCl", "face": "TaSi₂(10-12)", "about": "Part of a network of reactions for the thermal atomic layer deposition of TaSi2 on itself. The slab was cut from the crystal at rev-vdW-DF2's lattice (a = 4.800, c = 6.586 Å), and is 7.6 Å thick, with its lowest 52% of atoms held and Si outermost. In rev-vdW-DF2 it had the lowest surface energy of 24 endings of 6 low-index faces that aren't polar, each in its smallest cell, at chemical potentials midway between those of the film's equilibria with its two neighbouring solids. In rev-vdW-DF2's tests of this slab with Cl, CO and an adatom, a finer k-mesh than the energies' moved an energy of adsorption by up to 0.009 eV (0.6%), a wider cell (where the site was the same) by 0.01 eV (0.7%), and more held layers by 0.06 eV (3.8%), where the percentages are of those energies' mean size.", "method": "Plane-wave PAW DFT. rev-vdW-DF2 made the structures and vibrations, from starts that learned potentials proposed, and r²SCAN+rVV10, optB88-vdW and RPBE are single points on those structures. optB88-vdW is close kin to rev-vdW-DF2, so their agreement shows little, and RPBE has no dispersion, so it binds large fragments too weakly. A star marks what is adsorbed. Each fragment is alone in its cell on a clean face, where a film that grows is crowded and rough. Energies are electronic, with no zero-point energy unless they say so. The slab is Ta27Si60, with its lowest 45 atoms held, in a cell of 1.53 nm² by 25 Å, with a dipole correction. Its k-mesh is 2×2 shifted for structures and 3×3 shifted for energies, which are extrapolated from a Gaussian smearing of 0.2 eV. Each energy had a search for lower electronic states. rev-vdW-DF2's also tested for a magnet, and the other methods have spin only where it found one. Free molecules and solids were relaxed in rev-vdW-DF2 too, in cells and meshes of their own, and each method has one cutoff for them and the slab. Atoms count as bonded within 1.22 times the sum of their covalent radii plus 0.1 Å, and hollows of different stacking aren't told apart. Wavenumbers are with the slab held still, so by the reduced mass the stretch of a bond to one of its atoms is too low, by up to about half where that atom is much the lighter.", "search": "The learned potential PET-MAD relaxed 40 starts, which were made by docking it at random sites. It then tried 16 changes to the lowest. Another learned potential relaxed 48 more starts. DFT relaxed 2 of the proposed structures.", "known_errors": ["Against 9 binding energies of H, O and small molecules on Ru, Rh and Ir, derived from measurements, the mean absolute error was 0.33 eV (29% of the mean size) in rev-vdW-DF2, 0.49 (43%) in r²SCAN+rVV10, 0.33 (29%) in optB88-vdW and 0.29 (25%) in RPBE. In rev-vdW-DF2, all of them were too strong. RPBE's error is mostly that of NH₃ and two alkanes, which it binds too weakly or not at all. In rev-vdW-DF2, 7 differences between them of over 0.2 eV (0.61 on average) were 25% off, and 100% had the right sign. So rev-vdW-DF2 missed our pass mark (0.2 eV and 25%, with differences under 50% off and 85% right in sign). Trends between faces are barely tested. No measured case had a halogen, a precursor or a large ligand, or was on Mo or a compound.", "In all 26 whole reactions that were checked against tabulated enthalpies (of metal halides, carbonyls and RuO₄), all four methods put the way from the gaseous precursor to the film too far uphill, by a mean 1.6 to 1.9 eV a molecule (47% to 57% of the mean size). Their spread doesn't show this error, and how it's shared among the steps is unknown.", "A random 75 early fragments were searched again, about three times as hard and from another seed. In rev-vdW-DF2 that found a state over 0.1 eV lower (3% of a mean formation energy) in 6 of them, by at most 0.8 eV. The larger ones among them had had about 50 to 65 starts on PET-MAD, where later ones have 112."], "formation_energy_eV": {"reaction": "Ta(solid) + HCl(g) → TaCl* + 0.5 H2(g)", "rev-vdW-DF2": -1.68, "r²SCAN+rVV10": -1.9, "optB88-vdW": -1.7, "RPBE": -1.63, "range": "0.27 eV, 16% of their mean size (0.22 eV without RPBE)", "signs": "agree"}, "in_rev-vdW-DF2": {"bonded": "Ta to 5 Si and 2 Ta", "bonds_to_the_slab_Å": {"Ta1–Si(s)": [2.55, 2.57, 2.65, 2.67, 2.74], "Ta1–Ta(s)": [3.15, 3.21]}, "own_bonds_Å": {"Ta1–Cl2": 2.3}, "bader_charge_e": 0.54, "bader_charges_e": {"Ta1": 1.1, "Cl2": -0.57}, "work_function_eV": {"clean": 4.94, "with_it": 5.07}, "d_band_centre_of_the_bonded_atoms_when_clean_eV": 0.62, "largest_move_of_a_slab_atom_Å": 0.28, "wavenumbers_cm-1": "47 52 98 134 145 366", "poses_and_their_eV_above_it_on_the_structures_mesh": [["Ta to 5 Si and 2 Ta", 0.0], ["Ta to 3 Si and 3 Ta", 0.28]], "structure_Å": "Ta1 0.00 0.00 0.89; Cl2 0.25 -0.32 3.16; Si(s) -0.18 0.16 -1.67; Ta(s) -2.59 -0.78 -0.73; Ta(s) 0.59 2.69 -0.77; Si(s) 1.65 -1.41 -0.67; Si(s) -0.76 -2.47 -0.02; Si(s) 2.32 0.92 -0.01; Si(s) -1.80 1.61 0.09"}, "run_times": ["a search for a fragment's poses with the learned potential PET-MAD (89 atoms): 230 s on 16 vCPUs (AMD EPYC).", "relaxations with a learned potential, and not DFT (89 atoms): 11 s on one shared H100.", "rev-vdW-DF2 relaxation of a slab, 3 runs (87 to 89 atoms): 36 to 249 s each on 16 vCPUs (AMD EPYC).", "rev-vdW-DF2 single point on a slab, with a search for lower electronic states, 3 runs (87 to 89 atoms): 24 to 472 s each on 16 vCPUs (AMD EPYC).", "r²SCAN+rVV10 single point on a slab, with a search for lower electronic states, 2 runs (87 to 89 atoms): 135 to 257 s each on 16 vCPUs (AMD EPYC).", "optB88-vdW single point on a slab, with a search for lower electronic states, 2 runs (87 to 89 atoms): 43 to 93 s each on 16 vCPUs (AMD EPYC).", "RPBE single point on a slab, with a search for lower electronic states, 2 runs (87 to 89 atoms): 48 to 94 s each on 16 vCPUs (AMD EPYC).", "rev-vdW-DF2 force constants of an adsorbate by finite differences in the DFT code (89 atoms): 318 s on 16 vCPUs (AMD EPYC)."]}